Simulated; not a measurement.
{"formula": "BaYCuTe3", "space_group": "Cmcm", "property": "barrier to an ion's migration", "of": {"ion": "Cu", "charge": 1, "mechanism": "interstitial", "path": "the easiest"}, "method": {"name": "r²SCAN+rVV10 in a supercell, on paths from nudged elastic bands in the learned potential PET-MAD", "program": "The DFT code, with UPET 0.3.1 and ASE 3.30 for the paths", "known_error": "For insulators' own interstitials we have compared only four barriers with measurements, and plain r²SCAN was 0.2 to 0.4 eV too low for F in three fluorites, and 0.06 for Ag in AgBr."}, "notes": ["The barrier is the least energy, above the lowest form of one isolated interstitial, at which the hops that were found join into an endless path. The energy to make the interstitial, its binding to other defects, and zero-point motion are left out.", "The supercell has 60 atoms and repeats every 11.4 Å, with the crystal's lattice held. The interstitial is made by adding Cu⁺, against a uniform background charge, so no polaron goes with it.", "The potential's own figures, the hops' lengths, the neighbours at the saddle and the size corrections come from structures that the learned potential PET-MAD relaxed and DFT didn't. The potential was trained on r²SCAN, and has no notion of charge.", "Each energy has its own size correction, for the strain between the defect and its periodic copies, which the potential finds in a cell of 240 atoms.", "The search follows a limited number of forms and hops, and can miss a lower path.", "Fixed settings of the search for hops, unless a run says otherwise: BFGS relaxes the defect's forms to 0.015 eV/Å or for 150 steps, whichever comes first. Each hop is first relaxed halfway along, in up to 5 of the roomiest ways past the atoms in between. Only hops that may bear on a barrier, and a few more, get a band, by one of those ways. Another way gets one only if its middle lies below that band's top, so a lower way can be missed. A band starts with 5 to 9 images between its ends, and has springs of 1 eV/Å² and the improved tangent. FIRE moves it to 0.3 eV/Å or for 25 steps, and then, with its top image climbing and looser limits for the others, to 0.04 eV/Å or for 80 steps. A band that passes a resting place is split there. A top image that hasn't settled is then moved on its own, by BFGS. A hop is given up if its ends relax to other places, if over 0.12 eV/Å is left on its top image, or if an atom jumps over 2.2 Å between images. In a larger cell BFGS relaxes each form and saddle to 0.01 eV/Å or for 110 steps, with a saddle kept from moving along its unstable mode, or along its band if none is found. It counts as lost there if its fastest atom's distance to one of its 4 nearest neighbours changes by over 0.3 Å. Any band still running 120 minutes into the search is stopped, and so is any relaxation at 180 minutes.", "Fixed settings of the denser bands in PET-MAD: up to 12 hops that still have no saddle, and may decide the easiest path or the barrier that was asked for, get such bands from two starts, and keep the lower. Those have 7 to 35 images between their ends, whatever number the run has set, and springs of 5 eV/Å². FIRE moves them whole for up to 250 steps, and only then do their top images climb, by BFGS. They are given up 220 minutes into the search, and in this potential the search's other two limits on time are 180 minutes longer than usual.", "Fixed settings of DFT's correction of a hop: it takes up to 10 quasi-Newton steps, which start from the potential's force constants and move no atom over 0.2 Å. They end once the next is predicted to change the energy by under 0.02 eV, or 0.06 after the last that is allowed, and that change is added. A saddle whose first forces reach 0.15 eV/Å (rms) is also tested by a step off it, if any step is left.", "The values leave out spin–orbit coupling.", "The remaining notes are on the crystal's structure and ground state.", "r²SCAN+rVV10 puts Cu's and Ag's filled d levels too high, so such a compound's gap is typically 0.6 to 1.1 eV too narrow, and can close.", "With spin–orbit coupling a gap in r²SCAN+rVV10 is usually too narrow, so it needn't be nearer the real one than the gap without."], "structure": {"cell": {"a": 4.41, "b": 14.79, "c": 11.355}, "sites": [["Ba", "4c", 0, 0.2507, 0.25], ["Y", "4a", 0, 0, 0], ["Cu", "4c", 0, 0.5334, 0.25], ["Te", "4c", 0, 0.9306, 0.25], ["Te", "8f", 0, 0.3625, 0.5613]], "relaxed_in": "r²SCAN+rVV10", "starting_structure": "a measured one from the Crystallography Open Database"}, "values": {"barrier_eV": 0.76, "path_crosses_the_crystal": "along a", "hops_calculated_in_DFT": [{"between": "form A and form A", "length_Å": 3.08, "saddle_above_the_lowest_form_eV": 0.76}, {"between": "form C and form C", "atoms_move_by_Å": [2.02, 1.31, 1.21], "saddle_above_the_lowest_form_eV": 0.78}, {"between": "form B and form C", "atoms_move_in_step": false, "atoms_move_by_Å": [3.2, 1.97, 1.21], "saddle_above_the_lowest_form_eV": 0.92}], "neighbours_of_the_moving_ion": {"at_the_limiting_saddle": "2 Te at 2.40 Å and 2 Ba at 3.28 Å", "nearest_other_atom_there": "Te at 3.72 Å", "nearest_Te_there_had_they_not_moved": "2.11 Å"}, "size_correction_in_the_barrier_eV": -0.03, "by_the_learned_potential_alone": {"barrier_eV": 0.73, "energies_along_the_limiting_hop_without_size_correction_eV": [0.0, 0.16, 0.57, 0.76, 0.56, 0.19, 0.01], "limiting_hop_bows_by_Å": 0.2}}, "ground_state": {"method": "r²SCAN+rVV10", "program": "dft", "energy_above_hull_meV_per_atom": 0, "magnetic_order": "none"}, "notes_on_the_results": {"notes": ["As the potential relaxes it, without DFT, the interstitial can rest in several forms. Form A is at (0.50, 0.31, 0.05), with 4 Te at 2.59 to 2.74 Å and 1 Y at 2.99 Å. Form B, which is 0.25 eV higher, is at (0.00, 0.44, 0.12), with 4 Te at 2.52 to 2.84 Å, 2 Y at 2.93 Å and 1 Cu at 2.34 Å. Form C, which is 0.77 eV higher, is a pair of Cu atoms 2.39 Å apart, in place of one on a site of Cu.", "For the lowest interstitial, the limiting saddle and 1 of the other saddles, DFT's energy is that of a structure which the potential relaxed and DFT didn't, since DFT's forces on it were already small.", "On the potential's interstitial and saddle, r²SCAN+rVV10 found forces of 0.03 eV/Å (rms), for which the change from relaxing, under 0.02 eV, was only estimated.", "Of 19 candidate hops, the potential has a finished band for 11. The search dropped 5 of the 19 beforehand, for lying over about 5 eV halfway or for sliding to another resting place. With no correction for the cell's size, it has the limiting hop's top at 0.76 eV. The lowest hops that this calculation left to the potential are one from form A to form B, of 3.04 Å, with its top at 1.15 eV; one from form B to form B, of 2.88 Å along c, at 1.15 eV; one from form A to form C, in which 2 atoms move, but not in step, by 3.95 and 1.21 Å, at 1.34 eV. Those with no finished band include one from form B to form C, in which 2 atoms move, by 2.52 and 1.31 Å, whose roughly relaxed middle lies at 0.79 eV.", "By the potential alone, on structures that it relaxed and with its size corrections, joining hops into one network in the ac plane takes 0.38 eV more than its own easiest path. The search sought no hop to a further resting place, which the potential alone puts 0.80 eV above the lowest form in the cell of 60 atoms. That is below the potential's own top for that network's highest hop, so a path by way of it might be lower.", "Joining hops into one network in all three directions takes 1.37 eV, by a calculation that rests partly on structures which only the potential relaxed.", "In the supercell the potential has 0.76 eV for the saddle that limits its own easiest path, and on the same structures, with no atom moved, a second potential, PET-OMat, has 0.76 eV."]}, "run_times": {"this_property": ["The learned potential PET-MAD, relaxations and nudged elastic bands for an interstitial's hops, then single points of the smaller cell in PET-OMat (61 atoms, at least 11 paths, minima and saddles relaxed again with 241 atoms): 75 min on 16 vCPUs (AMD EPYC).", "The learned potential PET-MAD, finite-difference Hessian to precondition DFT's steps, 4 runs (61 atoms): 35 to 55 s each on 4 vCPUs (AMD EPYC), summing to 3.0 min.", "r²SCAN+rVV10 single point, 14 runs (61 atoms, 4 k-points, charged cell): 20 to 65 s each on 16 vCPUs, summing to 9.1 min.", "Together these used 23 vCPU-hours."]}}